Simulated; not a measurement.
{"step": "Al(CH3CH(CH2)CH3)(Me-amd)* → Al(CH3CH(CH2)CH3)* + Me-amd*", "abbreviations": {"CH3CH(CH2)CH3": "isobutyl, C4H9", "Me-amd": "N,N'-dimethylacetamidinate, C4H9N2"}, "face": "η₂-CuAl(001)", "about": "Part of a network of reactions for the thermal atomic layer deposition of CuAl on itself. The slab was cut from the crystal at rev-vdW-DF2's lattice (a = 12.064, b = 4.085, c = 6.914 Å), and is 11.3 Å thick, with its lowest 70% of atoms held and Al and Cu outermost. That cell is monoclinic, with β = 124.9°. In rev-vdW-DF2 it had the lowest surface energy of 43 endings of 6 low-index faces that aren't polar, each in its smallest cell, at chemical potentials midway between those of the film's equilibria with its two neighbouring solids. In rev-vdW-DF2's tests of this slab with Cl, CO and an adatom, a finer k-mesh than the energies' moved an energy of adsorption by up to 0.02 eV (1.6%), a wider cell (where the site was the same) by 0.01 eV (1.1%), and more held layers by 0.05 eV (3.6%), where the percentages are of those energies' mean size. The film is taken to be this form of the crystal, though it may grow in another, or be amorphous.", "method": "Plane-wave PAW DFT in our DFT code. rev-vdW-DF2 made the structures and vibrations, from starts that learned potentials proposed, and r²SCAN+rVV10, optB88-vdW and RPBE are single points on those structures. optB88-vdW is close kin to rev-vdW-DF2, so their agreement shows little, and RPBE has no dispersion, so it binds large fragments too weakly. A star marks what is adsorbed. Each fragment is alone in its cell on a clean face, where a film that grows is crowded and rough. Energies are electronic, with no zero-point energy unless they say so. The slab is Al72Cu66, with its lowest 96 atoms held, in a cell of 1.48 nm² by 30 Å, with a dipole correction. Its k-mesh is 2×2 shifted for structures and 3×3 shifted for energies, which are extrapolated from a Gaussian smearing of 0.2 eV. Each energy had a search for lower electronic states. rev-vdW-DF2's also tested for a magnet, and the other methods have spin only where it found one. Wavenumbers are with the slab held still, so by the reduced mass the stretch of a bond to one of its atoms is too low, by up to about half where that atom is much the lighter. Reactants and products are each at their lowest found, and apart, from runs that aren't among those timed here. Atoms count as bonded within 1.22 times the sum of their covalent radii plus 0.1 Å, and hollows of different stacking aren't told apart.", "search": "The learned potential PET-MAD began 32 scans, and refined the lowest, which it also tried at 24 other places. Another learned potential climbed from 32 copies of the lowest tops. DFT tried 3 of the lowest paths, and a lower one may exist. Moves between sites and conformers are taken to be faster than the step. One calculator jumped between all these structures, which is the likely cause of any warning on its trajectory's energy.", "known_errors": ["Against 15 barriers of small molecules on Ru, Rh, Ir and NiAl, derived from measurements (three are those of functionals that match molecular beams, one of them RPBE), the mean absolute error was 0.41 eV (46% of the mean size) in rev-vdW-DF2, 0.50 (55%) in r²SCAN+rVV10, 0.35 (39%) in optB88-vdW and 0.16 (18%) in RPBE. On average rev-vdW-DF2 put the 7 from the gas 0.56 eV (77%) too low, the 5 splittings on the surface 0.29 eV (31%) too low and the 3 recombinations 0.28 eV (22%) too high. In rev-vdW-DF2, 29 differences between them of over 0.2 eV (0.87 on average) were 58% off, and 86% had the right sign. So rev-vdW-DF2 missed our pass mark (0.2 eV and 25%, with differences under 50% off and 85% right in sign). RPBE met it. Trends between faces are barely tested. No measured case had a halogen, a precursor or a large ligand, or was on Mo or a silicide.", "In all 26 whole reactions that were checked against tabulated enthalpies (of metal halides, carbonyls and RuO₄), all four methods put the way from the gaseous precursor to the film too far uphill, by a mean 1.6 to 1.9 eV a molecule (47% to 57% of the mean size). Their spread doesn't show this error, and how it's shared among the steps is unknown.", "A random 162 steps were searched again on PET-MAD alone, about three times as hard and from another seed. In rev-vdW-DF2 its top was over 0.1 eV lower (about 14% of a typical barrier) in 24, and that much higher in 11. Only 10 of the lower ones were converged saddles that lead to the products, and those were at most 0.5 eV lower.", "As a test of the program alone, VASP made r²SCAN+rVV10 single points on the same structures for 1099 steps of smaller fragments without spin. Its barriers differed from our DFT code's by a mean 0.004 eV (0.6% of their mean size), and by at most 0.03."], "outcome": "The top is a saddle that was converged on DFT's forces, with a negative curvature along its mode. DFT relaxations from its two sides gave the structures before and after it. Those could stop at 0.05 eV/Å, so either may be a shelf and no true minimum.", "top_above_the_reactants_eV": {"rev-vdW-DF2": 1.07, "r²SCAN+rVV10": 1.16, "optB88-vdW": 1.12, "RPBE": 0.83, "range": "0.33 eV, 32% of their mean size (0.09 eV without RPBE)"}, "reaction_energy_eV": {"rev-vdW-DF2": 0.47, "r²SCAN+rVV10": 0.63, "optB88-vdW": 0.5, "RPBE": -0.12, "range": "0.75 eV, 174% of their mean size (0.16 eV without RPBE)", "signs": "differ, but only by RPBE's"}, "rates": {"about": "By transition-state theory, at kT/h over the highest in free energy of the top and the two sides, with no tunnelling, diffusion or count of equivalent paths. Where two fragments meet, a constant is per site, and is to be multiplied by both coverages. The adsorbate's atoms vibrate harmonically on a rigid slab, with imaginary modes and those under 50 cm⁻¹ raised to that, which understates the entropy of what is loosely bound.", "°C": [200, 300, 400], "forward": {"rev-vdW-DF2_zero_point_change_to_the_top_eV": 0.0, "rev-vdW-DF2_prefactor_over_the_top_at_300_°C_per_s": "9.9e+13", "log10_rate_constant_per_s": {"rev-vdW-DF2": [2.5, 4.5, 6.0], "r²SCAN+rVV10": [1.5, 3.8, 5.3], "optB88-vdW": [2.0, 4.1, 5.6], "RPBE": [5.1, 6.7, 7.8], "range": [3.6, 2.9, 2.5], "range_without_RPBE": [1.0, 0.7, 0.7]}}, "backward": {"rev-vdW-DF2_zero_point_change_to_the_top_eV": -0.01, "rev-vdW-DF2_prefactor_over_the_top_at_300_°C_per_s": "1.2e+12", "log10_rate_constant_per_s": {"rev-vdW-DF2": [5.8, 6.9, 7.7], "r²SCAN+rVV10": [6.5, 7.5, 8.2], "optB88-vdW": [5.7, 6.8, 7.6], "RPBE": [2.1, 3.9, 5.1], "range": [4.4, 3.6, 3.1], "range_without_RPBE": [0.8, 0.7, 0.6]}}}, "in_rev-vdW-DF2": {"apart": {"Al(CH3CH(CH2)CH3)(Me-amd)*": "Al to 2 Al and 1 Cu; N to 1 Al (×2); C to 1 Al", "Al(CH3CH(CH2)CH3)*": "Al to 3 Al and 2 Cu", "Me-amd*": "N to 1 Al (×2)"}, "along_the_path": {"before": {"eV_against_the_top_on_the_structures_mesh": -0.03, "parting_Al1–N25_Å": 2.18, "bonded": "Al to 2 Al and 1 Cu; N to 1 Al (×2)"}, "top": {"eV_against_the_top_on_the_structures_mesh": 0.0, "parting_Al1–N25_Å": 2.63, "bonded": "Al to 2 Al and 1 Cu; N to 1 Al (×2)"}, "after": {"eV_against_the_top_on_the_structures_mesh": -0.31, "parting_Al1–N25_Å": 4.54, "bonded": "Al to 2 Al and 2 Cu; N to 1 Al (×2)"}}, "at_the_top": {"bonds_to_the_slab_Å": {"Al1–Cu(s)": [2.35], "Al1–Al(s)": [2.58, 3.11], "N19–Al(s)": [1.97], "N25–Al(s)": [2.0]}, "own_bonds_Å": {"Al1–C2": 2.0, "C2–C5": 1.54, "C5–C7": 1.53, "C5–C11": 1.53, "C15–N19": 1.47, "N19–C20": 1.34, "C20–C21": 1.51, "C20–N25": 1.36, "N25–C26": 1.48}, "bader_charge_e": -0.41, "bader_charges_e": {"Al1": 1.32, "C2": -0.66, "C5": 0.09, "C7": 0.01, "C11": 0.02, "C15": 0.3, "N19": -1.35, "C20": 0.98, "C21": 0.01, "N25": -1.39, "C26": 0.3}, "work_function_eV": {"clean": 4.1, "with_it": 3.23}, "d_band_centre_of_the_bonded_atoms_when_clean_eV": -3.42, "largest_move_of_a_slab_atom_Å": 0.41, "wavenumbers_cm-1": "56i 37 46 56 71 78 102 107 115 145 156 182 206 216 223 234 238 248 258 269 314 339 363 366 440 470 512 545 577 617 634 782 816 894 937 938 949 987 997 1000 1019 1078 1085 1099 1115 1139 1144 1161 1178 1284 1313 1336 1342 1357 1358 1367 1386 1406 1411 1421 1426 1431 1433 1437 1440 1443 1450 1461 1490 2865 2893 2903 2906 2907 2911 2944 2948 2962 2966 2971 2974 2991 2995 2999 3000 3020 3067", "structure_Å": "Al1 0.00 0.00 2.03; C2 0.49 0.20 3.97; H3 -0.17 1.00 4.35; H4 0.20 -0.71 4.52; C5 1.96 0.54 4.28; H6 2.05 0.69 5.37; C7 2.39 1.85 3.61; H8 3.41 2.14 3.90; H9 1.71 2.68 3.87; H10 2.39 1.75 2.51; C11 2.91 -0.59 3.88; H12 2.86 -0.78 2.79; H13 3.95 -0.35 4.13; H14 2.65 -1.53 4.39; C15 -3.83 -1.03 2.89; H16 -3.44 -0.62 3.83; H17 -4.28 -0.20 2.33; H18 -4.63 -1.76 3.10; N19 -2.75 -1.60 2.06; C20 -1.81 -2.31 2.70; C21 -2.08 -2.83 4.08; H22 -1.67 -3.85 4.19; H23 -3.16 -2.88 4.29; H24 -1.61 -2.20 4.86; N25 -0.61 -2.56 2.13; C26 0.37 -3.32 2.93; H27 1.35 -3.24 2.45; H28 0.11 -4.39 2.97; H29 0.45 -2.92 3.96; Cu(s) 0.92 -0.20 -0.12; Al(s) 0.00 -2.52 0.22; Al(s) -1.33 1.32 0.25; Al(s) -3.24 -1.60 0.15"}}, "notes": ["Whatever has over nine atoms other than H is in a wider cell than the rest. Each energy is taken against its own cell's clean slab."], "run_times": ["a search for a fragment's poses with the learned potential PET-MAD (167 atoms): 1,518 s on 16 vCPUs (AMD EPYC).", "a search for a step's saddles with the learned potential PET-MAD (167 atoms): 2,389 s on 16 vCPUs (AMD EPYC).", "rev-vdW-DF2 search for a saddle and its ends in our DFT code, with the learned potential PET-MAD choosing the steps, 2 runs (167 atoms): 1,175 to 1,633 s each on 16 vCPUs (AMD EPYC).", "rev-vdW-DF2 relaxation of a slab in our DFT code (138 atoms): 83 s on 16 vCPUs (AMD EPYC).", "rev-vdW-DF2 single point on a slab in our DFT code, with a search for lower electronic states, 3 runs (138 to 167 atoms): 58 to 892 s each on 16 vCPUs (AMD EPYC, Intel Xeon).", "r²SCAN+rVV10 single point on a slab in our DFT code, with a search for lower electronic states, 2 runs (138 to 167 atoms): 311 to 314 s each on 16 vCPUs (AMD EPYC).", "optB88-vdW single point on a slab in our DFT code, with a search for lower electronic states, 2 runs (138 to 167 atoms): 238 to 410 s each on 16 vCPUs (Intel Xeon).", "RPBE single point on a slab in our DFT code, with a search for lower electronic states, 2 runs (138 to 167 atoms): 105 to 166 s each on 16 vCPUs (AMD EPYC, Intel Xeon).", "searches for saddles and their ends with a learned potential, and not DFT (167 atoms): 38 s on one shared H100.", "rev-vdW-DF2 force constants of an adsorbate by finite differences in our DFT code, 5 runs (167 atoms): 933 to 1,611 s each on 16 vCPUs (AMD EPYC)."]}